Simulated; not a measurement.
{"series": "On bare amorphous Al₂O₃, one Al atom takes one hfac after another", "what_changes": "their number", "about": "These values are gathered from the members' own records, and the series may have further members that aren't given here. A pair of members is compared in the methods that have both. The methods disagree on it if two put it in opposite orders, each by more than any stated margin, and it's otherwise too close to tell if one is within that margin. Signs are counted likewise. A percentage is null where the mean size is within the margin. Agreement between methods doesn't show that they're right.", "quantities": [{"quantity": "the energy to take up the last ligand from its acid, in eV", "methods_and_checks": ["A model of a step in thermal atomic layer etching. Materials and reagents are varied systematically, so this pair needn't be a known or workable etch. Each value is the energy of its equation's right side less the left, so a large positive one is a very unfavourable step. What isn't in square brackets is a gas. Each gas is the one written molecule, though some would condense or form dimers, as those of Al and Ga do strongly. Plane-wave PAW DFT, with no zero-point terms. Learned potentials proposed the structures, r²SCAN+rVV10 converged them, and any other method is a single point on those. RPBE has no dispersion term, so can put a state that dispersion binds, as it does a large adsorbed molecule, far too high. This sort missed our check against whether acetylacetone etches oxide powders continuously, a little or not at all, which tests only an order. Over 9 cases, the energy of an atom's whole removal from one flat face in r²SCAN+rVV10 put 7 of 20 like pairs (35%) in the measured order, where the mark was 75% and chance gives 50%. So these energies alone don't tell which oxides an acid etches. No other acid was tested. Split afterwards, 4 of 6 pairs of one valence were right, but only 3 of the other 14. The likely reason is that these energies lack the entropy of the gas that is used up, and so favour a metal that takes more ligands. With two or more ligands on the atom, one search alone can miss a far lower form. "], "members": [{"member": "1", "note": "[surface] + Hhfac → [Al with 1 hfac, 1 H]. hfac is hexafluoroacetylacetonate. Its own record lists a doubt.", "r²SCAN+rVV10": -3.15, "HSE06-D3(BJ)": -2.91, "rev-vdW-DF2": -2.87, "RPBE": -1.82, "ωB97M-V": -3.14}, {"member": "2", "note": "[Al with 1 hfac, 1 H] + Hhfac → [Al with 2 hfac, 2 H]. hfac is hexafluoroacetylacetonate. Its own record lists a doubt.", "r²SCAN+rVV10": -2.35, "HSE06-D3(BJ)": -2.24, "rev-vdW-DF2": -1.87, "RPBE": -0.53, "ωB97M-V": -2.31}, {"member": "3", "note": "[Al with 2 hfac, 2 H] + Hhfac → [Al with 3 hfac, 3 H]. With 3 hfac, the Al atom has moved 3.5 Å from its site, and is already partly removed. hfac is hexafluoroacetylacetonate. By a learned potential, the surface with 3 hfac on its Al atom and 3 H on its O atoms is metastable by about 0.5 eV. Its own record lists a doubt.", "r²SCAN+rVV10": -1.08, "HSE06-D3(BJ)": -0.71, "rev-vdW-DF2": -0.89, "RPBE": 0.26, "ωB97M-V": -1.07}], "agreement": {"margin": 0.03, "all methods but RPBE": {"on_each_member's_sign": {"agree": 3, "disagree": 0}, "on_each_pair's_order": {"agree": 3, "disagree": 0}}, "all methods": {"on_each_member's_sign": {"agree": 2, "disagree": 1}, "on_each_pair's_order": {"agree": 3, "disagree": 0}}, "HSE06-D3(BJ) against r²SCAN+rVV10": {"on_each_member's_sign": {"agree": 3, "disagree": 0}, "on_each_pair's_order": {"agree": 3, "disagree": 0}, "mean_difference": 0.24, "mean_absolute_difference_as_percent_of_the_mean_size": 10.9, "mean_absolute_difference_in_changes_between_members_as_percent_of_their_mean_size": 12.6}, "rev-vdW-DF2 against r²SCAN+rVV10": {"on_each_member's_sign": {"agree": 3, "disagree": 0}, "on_each_pair's_order": {"agree": 3, "disagree": 0}, "mean_difference": 0.317, "mean_absolute_difference_as_percent_of_the_mean_size": 14.4, "mean_absolute_difference_in_changes_between_members_as_percent_of_their_mean_size": 14.0}, "ωB97M-V against r²SCAN+rVV10": {"on_each_member's_sign": {"agree": 3, "disagree": 0}, "on_each_pair's_order": {"agree": 3, "disagree": 0}, "mean_difference": 0.02, "mean_absolute_difference_as_percent_of_the_mean_size": 0.9, "mean_absolute_difference_in_changes_between_members_as_percent_of_their_mean_size": 1.4}, "RPBE against r²SCAN+rVV10": {"on_each_member's_sign": {"agree": 2, "disagree": 1}, "on_each_pair's_order": {"agree": 3, "disagree": 0}, "mean_difference": 1.5, "mean_absolute_difference_as_percent_of_the_mean_size": 68.2, "mean_absolute_difference_in_changes_between_members_as_percent_of_their_mean_size": 23.7}}}]}